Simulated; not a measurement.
{"formula": "Tl2MnScO6", "space_group": "P1", "property": "magnetic ordering temperature, exchange couplings and magnons", "method": {"name": "r²SCAN fit to collinear orders' energies, with a classical Monte Carlo", "program": "The DFT code and UppASD 6.0.2", "known_error": "On insulators in our tests, it came within a quarter of the measured ordering temperature for 8 of 17, and was mostly too high."}, "notes": ["These values belong to the calculated collinear order, which may well not be the real one, and another order would have others.", "The couplings are from the energies of collinear orders, with the relaxed crystal held. 28 runs were made, in cells of up to 40 atoms. The k-meshes have 36 to 90 points.", "The model leaves out anisotropy, which can hold a collinear order against a small gain.", "The Curie–Weiss temperature is much rougher than an ordering temperature, and can have the wrong sign where couplings compete.", "A coupling's neighbours are the number of such pairs that an atom of its first site has, on average.", "With the same couplings, quantum spins S would have mean-field and Curie–Weiss temperatures (S + 1)/S times as large as these classical ones.", "For Cr, Mn, Fe and Ni, r²SCAN's couplings are about 1.2 to 2.2 times too strong (judging by Alaei et al., arXiv:2504.15764). Classical spins order too low, which partly hides that in the temperature.", "The values leave out spin–orbit coupling.", "The remaining notes are on the crystal's structure and ground state.", "r²SCAN can choose the wrong magnetic order, or give one to a crystal that really has none."], "caution": "Some of these results are doubtful; see the notes after them.", "structure": {"cell": {"a": 5.365, "b": 5.503, "c": 5.568, "alpha": 61.94, "beta": 89.96, "gamma": 62.24}, "sites": [["Tl", "1a", 0, 0, 0], ["Tl", "1a", 0.4865, 1.0001, 0.5092], ["Mn", "1a", 0.267, 0.4589, 0.829], ["Sc", "1a", 0.7603, 0.4632, 0.3209], ["O", "1a", 0.0581, 0.3157, 0.1003], ["O", "1a", 0.1404, 0.317, 0.622], ["O", "1a", 0.4008, 0.5574, 0.075], ["O", "1a", 0.5049, 0.5607, 0.5955], ["O", "1a", 0.6484, 0.9385, 0.1277], ["O", "1a", 0.89, 0.9707, 0.6086]], "relaxed_in": "r²SCAN", "starting_structure": "a calculated one from the Alexandria database"}, "values": {"neel_temperature_K": null, "mean_field_temperature_K": null, "curie_weiss_temperature_K": -34, "model_keeps_the_order": false, "magnon_bandwidth_meV": null, "mean_spins_with_what_they_induce_μB": {"Mn": 4.0}, "chief_couplings": [{"pair": "Mn–Mn", "distance_Å": 5.36, "neighbours": 2, "spins": "parallel", "J_meV": -0.3}, {"pair": "Mn–Mn", "distance_Å": 5.5, "neighbours": 2, "spins": "opposed", "J_meV": -2.07}, {"pair": "Mn–Mn", "distance_Å": 5.57, "neighbours": 2, "spins": "opposed", "J_meV": -0.49}, {"pair": "Mn–Mn", "distance_Å": 5.62, "neighbours": 2, "spins": "opposed", "J_meV": -0.55}, {"pair": "Mn–Mn", "distance_Å": 5.7, "neighbours": 2, "spins": "parallel", "J_meV": -0.2}, {"pair": "Mn–Mn", "distance_Å": 5.81, "neighbours": 2, "spins": "parallel", "J_meV": -0.3}, {"pair": "Mn–Mn", "distance_Å": 7.73, "neighbours": 2, "spins": "opposed", "J_meV": 0.2}, {"pair": "Mn–Mn", "distance_Å": 7.73, "neighbours": 2, "spins": "opposed", "J_meV": 0.18}, {"pair": "Mn–Mn", "distance_Å": 8.26, "neighbours": 2, "spins": "opposed", "J_meV": -0.84}]}, "ground_state": {"method": "r²SCAN", "program": "dft", "energy_above_hull_meV_per_atom": 105, "magnetic_order": "antiferromagnetic"}, "notes_on_the_results": {"notes": ["They are fitted to E = −Σ J e·e over pairs of unit vectors, so a positive J favours parallel spins. There are 10 couplings, out to 9.3 Å, which take in those of longer bonds. Of the couplings, 1 is too small to tell from none, and taken as none. The fit misses the energies by 0.05 meV per spin, where those energies span 7.2 meV per spin.", "All of one atom's couplings add up to: Mn +5.52 meV. In such a sum each counts as positive where it favours this order. In the model, parallel spins lie 7.1 meV per spin above this order, with the structure held.", "Cooled in UppASD, the model ends in a spiral or canted state, 0.26 meV per spin below this order. That gain is 8.7% of the cooled state's energy. In that state the Mn–Mn pairs at 5.62 Å that are opposed in this order have a mean cosine of −0.12, and the Mn–Mn pairs at 7.73 Å that are opposed in this order have a mean cosine of +0.31.", "In a classical Monte Carlo (UppASD) the cooled state orders at 13 K, against 23 K in mean field. Since that state isn't the collinear order that was calculated, neither of its temperatures is given as a value.", "The remaining notes are on the crystal's structure and ground state.", "Without a U, the gap in r²SCAN of a compound with moments on an open d shell can be several times too narrow."]}, "run_times": {"this_property": ["r²SCAN single point, 28 runs (spin-polarised): from 9 s (20 atoms, 75 k-points) to 1.8 min (40 atoms, 40 k-points) on 16 vCPUs, summing to 19 min.", "UppASD, classical Heisenberg Monte Carlo temperature scan with the model's ground state (2 spins and 18 couplings per cell, supercells of some thousands of spins): 21 s on 16 vCPUs (Intel Xeon).", "Together these used 5.1 vCPU-hours."]}}